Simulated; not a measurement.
{"material": "R-3c Al₂O₃(0001) on Fm-3m Ni(111)", "what": "A dielectric film's permittivity, and the inverse capacitance of its ideal interface, calculated in r²SCAN+rVV10", "check_against_measurements": "The interface capacitance from this method failed its check against measurements, so it is only an ideal, abrupt interface's and shouldn't be taken for a real device's. On six measured capacitors it did worse than guessing, being about 60 m²/F too low for two of amorphous Al₂O₃, for which sapphire stood in, and from 7 too low to 9 too high for the others. The permittivities were far better than guessing, but also missed the bars that were set beforehand: the static one through a few crystals with soft modes, and the electronic one narrowly.", "cell": {"method": "Both lattices are from r²SCAN+rVV10 in VASP, and the electrode is strained to fit the film. This is the pair's smallest fit, whose faces needn't be those that would grow. The learned potential PET-MAD, with D3's dispersion, relaxed 32 placings and chose the endings and how the two lie. The potential has no spin, so it held the electrode rigid, with stand-ins for any Fe or Co. r²SCAN+rVV10 in our DFT code then relaxed the stack to 0.01 eV/Å, within any symmetry that it nearly had, and with the electrode's last 3 Å held where that potential left it. In DFT the electrode started as a ferromagnet. It wasn't searched for unstable modes, and nothing tests whether the two would react.", "film": {"bulk_lattice_lengths_A": [4.749, 4.749, 12.952], "atoms": 50, "thickness_between_outer_atoms_A": 20.0, "plane_at_the_interface_before_relaxing": "1 Al"}, "electrode": {"bulk_lattice_lengths_A": [3.469, 3.469, 3.469], "atoms": 20, "thickness_between_outer_atoms_A": 8.2, "plane_at_the_interface_before_relaxing": "4 Ni", "strain_in_the_plane": "−3.2% and −3.2%"}, "shortest_distance_across": "2.58 Å, from the electrode's Ni to the film's Al"}, "definitions": "The permittivity is along the film's normal. For a film of thickness t, 1/C per area is t/(ε ε₀) plus this one interface's inverse capacitance, and a capacitor's other interface adds its own. t counts from where the film would begin if all its atoms had the density of its middle, and each Å by which that plane is moved into the film adds 11.29/ε m²/F. A negative value only means that the film acts thinner than t. The added oxide thickness is the same quantity in Å of SiO₂. The electrode's imperfect screening is included. A small part of that, the Fermi level's rise within its bands, was worked out from its levels outside the program. Here t counts from 1.46 Å above the electrode's highest atom. Our DFT code's own output counts t from the input's dielectric_boundary, midway between the two sides, and lacks that small part, so it prints another value.", "with_relaxed_ions": {"method": "r²SCAN+rVV10, on 6×6 k-points with 0.15 eV of Gaussian smearing. A charged sheet over the film draws in 3×10¹² electrons per cm², and the values come from a straight line through the potential's change in the film. The ions relax in its field, at 0 K, with the film free along its normal and in shear but clamped in its plane. Constant forces cancel those that the first relaxation left.", "program": "Our DFT code (PAW, 500 eV)", "known_error": "The permittivity was a median of 4% from measurements at room temperature, on 39 crystals, but four of the five measured above 30 came out 18 to 110% too high. The inverse capacitance failed its check, and in trials on about 40 stacks a thicker film, a tighter relaxation or an electrode's finer k-mesh moved it by up to 0.8 m²/F, but for one that then fell into another structure.", "warnings": ["Some of these results are doubtful; see the notes after them."], "moment_of_the_cell_bohr_magnetons": 15.3, "errors_from_the_lines_bend_and_any_leak_alone": {"permittivity": 0.2, "inverse_capacitance_m2_per_F": 0.2}, "static_permittivity": 11.3, "inverse_interface_capacitance_m2_per_F": -3.1, "added_oxide_thickness_A": -1.1, "notes_on_the_results": {"warnings": ["The gate stack's results may be inaccurate because the permittivity varies by 1.7% near the middle of the film. Use a thicker film of one material."]}}, "with_frozen_ions": {"method": "r²SCAN+rVV10, on 6×6 k-points with 0.15 eV of Gaussian smearing. A charged sheet over the film draws in 3×10¹² electrons per cm², and the values come from a straight line through the potential's change in the film. The ions are frozen.", "program": "Our DFT code (PAW, 500 eV)", "known_error": "The permittivity was 5% too high on average, against 36 measured crystals. This inverse capacitance wasn't compared with measurements. A k-mesh twice as fine moved it by up to 0.3 m²/F on ten electrodes. VASP repeated it within 0.5 on five of the six stacks that had a value in both codes.", "moment_of_the_cell_bohr_magnetons": 15.3, "errors_from_the_lines_bend_and_any_leak_alone": {"permittivity": 0.009, "inverse_capacitance_m2_per_F": 0.1}, "electronic_permittivity": 3.09, "inverse_interface_capacitance_m2_per_F": -2.5, "added_oxide_thickness_A": -0.8}, "bulk_crystal": {"method": "The dielectric response of the film's bulk crystal in r²SCAN+rVV10, along the film's normal, at 0 K and in a fixed cell", "program": "our DFT code", "known_error": "Against measurements, the electronic value was 5% too high on average (41 crystals). The static one was a median of 5% off (43), but up to 60% too high where a mode is soft, and over three times too high in rutile.", "pressure_at_this_lattice_GPa": 0.8, "static_permittivity": 11.2, "electronic_permittivity": 3.08}, "structure": {"about": "As relaxed above. The first 50 atoms are the film's.", "cell_in_the_plane_A": [[4.749, 0.0], [-2.375, 4.113]], "symbols": "Al O O O Al Al O O O Al Al O O O Al Al O O O Al Al O O O Al Al O O O Al Al O O O Al Al O O O Al Al O O O Al Al O O O Al Ni Ni Ni Ni Ni Ni Ni Ni Ni Ni Ni Ni Ni Ni Ni Ni Ni Ni Ni Ni", "positions_A": "0.01 0.00 36.37; 3.19 2.64 36.22; 0.89 1.44 36.22; 3.08 0.04 36.22; 0.01 2.74 35.34; 2.39 1.37 35.08; -0.72 1.46 34.07; 1.49 2.75 34.07; -0.73 4.02 34.07; 2.39 4.11 33.19; 0.01 2.74 32.75; 0.74 1.27 31.89; 0.93 4.11 31.89; 3.12 2.86 31.89; 2.39 1.37 31.06; -2.36 4.11 30.56; 1.66 0.11 29.73; 3.84 1.37 29.73; 1.66 2.63 29.73; 0.01 2.74 28.89; 2.39 1.37 28.41; 0.74 4.00 27.57; -1.44 2.74 27.57; 0.74 1.48 27.57; 2.39 4.11 26.73; 0.01 2.74 26.25; 1.66 2.85 25.41; -0.90 4.11 25.41; 4.04 1.26 25.41; 2.39 1.37 24.57; 0.01 0.00 24.09; 3.12 2.63 23.24; 0.93 1.37 23.24; 3.12 0.11 23.24; 0.01 2.74 22.41; 2.39 1.37 21.92; -0.71 1.48 21.08; 1.47 2.75 21.08; -0.72 4.00 21.08; 2.39 4.11 20.25; 0.01 2.74 19.77; 0.76 1.27 18.91; 3.29 0.01 18.91; 3.12 2.84 18.91; 2.39 1.37 17.93; 0.01 0.00 17.67; 1.59 0.10 16.77; 3.89 1.32 16.77; 1.68 2.70 16.77; 0.01 2.74 16.33; 0.01 1.37 6.00; -1.17 2.06 8.07; 3.58 0.69 10.11; 0.02 1.37 12.16; -1.17 2.03 14.16; 2.39 1.37 6.00; 1.20 2.06 8.07; 1.20 0.68 10.11; 2.39 1.37 12.11; 1.22 2.07 14.16; -1.17 3.43 6.00; 0.01 0.00 8.07; 2.39 2.75 10.11; -1.18 3.42 12.16; 0.01 0.00 14.21; 1.20 3.43 6.00; 2.39 0.00 8.07; 0.01 2.74 10.10; 1.20 3.43 12.16; 2.37 0.01 14.16"}, "run_times": ["structure search with the learned potential PET-MAD and D3 (70 atoms): 190 s on 16 vCPUs (Intel Xeon).", "r²SCAN+rVV10 relaxation of the stack in our DFT code (70 atoms): 257 s on 16 vCPUs (AMD EPYC).", "r²SCAN+rVV10 gating of the stack with frozen ions in our DFT code (70 atoms): 444 s on 16 vCPUs (AMD EPYC).", "r²SCAN+rVV10 gating of the stack with relaxed ions in our DFT code (70 atoms): 1,088 s on 16 vCPUs (AMD EPYC).", "r²SCAN+rVV10 dielectric response of the bulk crystal in our DFT code (10 atoms): 32 s on 16 vCPUs (AMD EPYC)."]}